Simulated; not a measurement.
{"title": "Selective deposition: a molecule's loss from a full layer of MeSO₃H [methanesulfonic acid] on bare Cu(111), by heat", "notation": "A star marks what is bound to the surface. Where an atom or a bond is called the face's, it may be the layer's.", "scope": "Only a few sorts of loss were searched, and “the by-product” is whatever leaves the layer. The molecule's going back as it came isn't among them. What a scission leaves on the metal wasn't followed further. No other isomer of what leaves was searched.", "series": [{"series": "Selective deposition: a molecule's loss from a layer of MeSO₃H [methanesulfonic acid] on each surface, by heat", "what_changes": "the surface"}, {"series": "Selective deposition: a molecule's loss from a layer of each inhibitor on bare Cu(111), by heat", "what_changes": "the inhibitor"}], "method": {"slab": "The slab was cut from the bulk crystal, with 4 atomic layers. The lowest 2 are held at the bulk's places. Its pattern was then repeated in a wider cell. It carries a layer of CH₃SO₃ from MeSO₃H, held by O–Cu bonds (MeSO₃H → CH₃SO₃* + ½ H₂), with 8 in the cell, or 5.4 per nm². Learned potentials proposed that packing, and it's full by our own criterion. For each sort of loss up to three molecules were tried, from the half that the potential finds better held (or the nearest pairs, for a disulfide), and the easiest is given. A weaker one may go sooner, and the last ones later. For this record DFT relaxed all but the 54 held atoms of the slab's 172 (Cu₁₀₈C₈H₂₄S₈O₂₄), in a periodic cell of 13.08 by 13.08 Å at 120° (1.48 nm²) that is 27.5 Å high.", "dft": "Plane-wave PAW DFT, with a cutoff of 540 eV (around which the plane waves fade out), a 2×2 mesh of k-points shifted from Γ by 0.5 and 0.5 of a step, Gaussian smearing of 0.2 eV and a dipole correction. Structures were converged on r²SCAN+rVV10's own forces, to 0.03 eV/Å unless a doubt says otherwise, by our optimiser, in which a learned potential only chooses the next point. Each energy is then a single point with a search for lower electronic states, magnetic ones included. The values in optB88-vdW, rev-vdW-DF2 and RPBE are such single points on r²SCAN+rVV10's structures, and not those methods' own minima or saddles. RPBE has no dispersion term, so can put a state that dispersion binds, as it does a large adsorbed molecule, far too high.", "search_for_reactions": "The sorts of reaction were chosen by rule, from the molecule's groups and the face's sites. Each was searched with the potential PET-MAD (PET-MAD-S 1.6, learned from r²SCAN without spin), with D3(BJ) added, from many conformers at a few sites of each kind, by climbing from half-made bonds and by driving them. DFT followed the likeliest paths of the likeliest sorts, going by their tops and by how firmly their products are held. A product is its own path's, and a lower one may lie at another site. A saddle has a negative curvature in DFT, and was followed down on both sides. No barrier was searched for between the layer and a path's own start. A lower path, or another reaction altogether, may exist.", "warnings": "The optimiser's points go through the program's interface for dynamics, which can warn of a trajectory's energy whenever the search jumps to an unrelated structure. A real change of electronic state at a given structure shows against its single point, and is then listed as a doubt.", "states": "All of these are r²SCAN+rVV10's, unless a key names another method. An atom's number is its place in the cell, and a bonded neighbour is any atom within about 1.3 times the sum of the covalent radii, which at a saddle can be a mere contact. Energies count from the surface before the step, with any arriving gas far away. An imaginary wavenumber is from DFT's curvature along a direction that the optimiser's model gave, so its size is a lower limit. The dipole is the whole cell's, and is positive where its positive end is on top. Lists of vibrations hold the other atoms still, and so can give a smaller imaginary one. Positions are those of the molecule and the atoms that hold it, with the vacuum along +z."}, "known_errors": ["This method's transition states missed our check against measurements: r²SCAN+rVV10 put 18 of 19, mostly of small molecules on silicon and metals, lower against the gas than experiments do, and was off by 0.38 eV on average (76% of their mean size, or 3.7 decades in a rate at 250 °C), and rev-vdW-DF2 by 0.30 eV (59%). A second check judged r²SCAN+rVV10's mean errors by pass marks that we fixed beforehand. Its measurements are mostly of small molecules, and its desorptions mostly of weakly bound ones, near 200 K. The 55 free-energy barriers to desorption from metals were 22% off, mostly too high, which passes, but is no better than guessing one value for all (rev-vdW-DF2 was 30% off, mostly too low, and misses). Without Au and Ag r²SCAN+rVV10's error is 32%, which would miss. The 31 on bare oxides and graphite were 18% off, which passes (rev-vdW-DF2 was 29% off, and misses). The 20 prefactors of desorption were 1.5 decades off, mostly too high, which only just passes, but is no better than guessing one value for all. The 16 free-energy barriers to a first reaction on metals were 26% off, mostly too low, which misses (rev-vdW-DF2 was 26% off, mostly too low, and misses). The 14 free-energy barriers to a layer's decomposition on metals were 51% off, mostly too high, which misses, and is no better than guessing one value for all (rev-vdW-DF2 was 50% off, and misses). The worst was four times too high, in a perfect layer that left its fragments no free site, and 3 more layers gave no value. The 10 chances that a precursor reacts at a collision were 4.2 decades off, too high in 8, which misses, and is no better than guessing one value for all (rev-vdW-DF2 was 4.0 decades off, too high in 8, and misses). About half of those references are our estimates from the dose that saturates a face, whereas the calculation is for its best site. The 12 chances that H₂ or CH₄ reacts at a collision with a metal were 1.6 decades off, too high in 12, which passes (rev-vdW-DF2 was 1.0 decades off, too high in 10, and passes). The 43 full layers' densities were 27% off, which misses. On metals the outcome was right for 42 of 43 molecules that react on heating, and 18 of 27 that leave whole, which misses. Another 5 of its slowest cases hadn't ended. No rate was checked for a precursor of Mo, Ru or Hf, on a native oxide, or for any precursor on a layer.", "Outside the rates, energies are electronic ones, extrapolated to no smearing, with no zero-point, thermal or entropy terms and no spin–orbit coupling. They hold for this slab and coverage, and the slab's size wasn't varied for this case.", "The layer is one small, perfect patch, and its neighbours' rearranging adds noise to every energy. A molecule beside a gap, a step or an earlier loss may go much sooner. One that has made further bonds to the face or to its neighbours, which this layer leaves out, may go much later.", "These are calculated steps on ideal slabs, and no forecast of whether or where a film grows, even where the methods agree. A rule that we built on such steps called 22 of 50 published cases of selective deposition rightly (44%), where always saying “no selectivity” gets 25."], "doubts": ["An acid's layer on a metal may also decompose by C–H scission, which wasn't searched, and so may go far sooner than this.", "Some of these results are doubtful; see the notes after them."], "reactions": [{"sort": "S–O scission", "equation": "CH₃O₃S* → CH₃O₂S* + O*", "reacting_bonds": {"where_the_path's_search_began": "with the S brought to a Cu atom bonded to nine Cu and one O, for the first molecule that was tried", "bonds_to_break": ["S142–O143"], "pairs_that_the_search_drew_together": ["S142–Cu100"]}, "outcome": "One saddle was found on the path.", "values": [{"quantity": "energy of the highest saddle, from the surface before it", "eV": {"r²SCAN+rVV10": 1.83, "optB88-vdW": 1.56, "rev-vdW-DF2": 1.58, "RPBE": 1.64}, "agreement": "The slab's 3 methods with dispersion agree on the sign, and span 0.27 eV, or 15% of r²SCAN+rVV10's value. RPBE, without dispersion, has the same sign as r²SCAN+rVV10."}, {"quantity": "reaction energy with all the products on the surface, from the surface before it", "eV": {"r²SCAN+rVV10": 0.86, "optB88-vdW": 0.75, "rev-vdW-DF2": 0.8, "RPBE": 1.17}, "agreement": "The slab's 3 methods with dispersion agree on the sign, and span 0.11 eV, or 13% of r²SCAN+rVV10's value. RPBE, without dispersion, has the same sign as r²SCAN+rVV10."}], "states": [{"state": "the path's start", "is": "a minimum", "energy_eV": 0.0, "lengths_Å": {"S142–O143": 1.48, "S142–Cu100": 2.89}}, {"state": "the saddle", "is": "a saddle", "energy_eV": 1.83, "lengths_Å": {"S142–O143": 1.99, "S142–Cu100": 2.89}, "imaginary_wavenumber_per_cm": 460, "bonded_neighbours_Å": {"Cu100": "O144 2.06, 9 Cu at 2.45 to 2.66", "S142": "O144 1.48, O145 1.49, O143 1.99, C141 1.81", "O143": "Cu82 1.94, Cu99 1.97, Cu94 2.13, S142 1.99"}, "bader_charges_e": {"Cu100": 0.19, "S142": 2.4, "O143": -0.94}, "work_function_eV": 4.09, "dipole_e_Å": 0.69, "other_bonds_since_the_reactants": "Cu94–O143 and Cu99–O143 formed"}, {"state": "the path's end", "is": "a minimum", "energy_eV": 0.86, "lengths_Å": {"S142–O143": 2.78, "S142–Cu100": 3.03}, "bonded_neighbours_Å": {"Cu100": "O144 1.98, 9 Cu at 2.47 to 2.58", "S142": "O144 1.53, O145 1.57, C141 1.78", "O143": "Cu99 1.84, Cu94 1.87, Cu82 1.91"}, "bader_charges_e": {"Cu100": 0.25, "S142": 1.92, "O143": -1.02}, "work_function_eV": 4.35, "dipole_e_Å": 0.48, "other_bonds_since_the_reactants": "Cu94–O143 and Cu99–O143 formed"}], "vibrations_at_its_top": {"method": "r²SCAN+rVV10, harmonic, with imaginary wavenumbers written as negative", "moving_atoms": "OS", "zero_point_energy_less_the_reactants_eV": -0.08, "wavenumbers_per_cm": [751, 599, 448, 383, 333, -410]}, "positions_Å": {"the saddle": "Cu82 -1.42 4.94 11.97; Cu94 -3.61 3.77 12.25; Cu99 -3.62 6.32 12.16; Cu100 -1.47 7.60 12.11; C141 -0.86 6.24 16.34; S142 -1.26 6.12 14.58; O143 -2.63 5.21 13.46; O144 -1.58 7.51 14.17; O145 0.01 5.63 13.97", "the path's end": "Cu82 -1.41 4.96 12.11; Cu94 -3.66 3.72 12.13; Cu99 -3.68 6.38 12.09; Cu100 -1.46 7.54 12.19; C141 0.14 6.51 16.16; S142 -0.93 6.09 14.79; O143 -2.98 5.09 13.20; O144 -1.20 7.45 14.15; O145 0.03 5.37 13.77"}}, {"sort": "S–C scission", "equation": "CH₃O₃S* → CH₃* + O₃S*", "reacting_bonds": {"where_the_path's_search_began": "with the C brought to a Cu atom bonded to nine Cu and one O, for the first molecule that was tried", "bonds_to_break": ["S142–C141"], "pairs_that_the_search_drew_together": ["C141–Cu100"]}, "outcome": "One saddle was found on the path.", "doubts": ["Some of these results are doubtful; see the notes after them."], "values": [{"quantity": "energy of the highest saddle, from the surface before it", "eV": {"r²SCAN+rVV10": 2.83, "optB88-vdW": 2.72, "rev-vdW-DF2": 2.67, "RPBE": 3.05}, "agreement": "The slab's 3 methods with dispersion agree on the sign, and span 0.16 eV, or 6% of r²SCAN+rVV10's value. RPBE, without dispersion, has the same sign as r²SCAN+rVV10."}, {"quantity": "reaction energy with all the products on the surface, from the surface before it", "eV": {"r²SCAN+rVV10": 2.1, "optB88-vdW": 2.28, "rev-vdW-DF2": 2.16, "RPBE": 2.78}, "agreement": "The slab's 3 methods with dispersion agree on the sign, and span 0.18 eV, or 9% of r²SCAN+rVV10's value. RPBE, without dispersion, has the same sign as r²SCAN+rVV10."}], "states": [{"state": "the saddle", "is": "a saddle", "energy_eV": 2.83, "lengths_Å": {"S142–C141": 2.36, "C141–Cu100": 2.12}, "imaginary_wavenumber_per_cm": 288, "bonded_neighbours_Å": {"Cu100": "C141 2.12, 9 Cu at 2.48 to 2.77, S142 2.48", "C141": "H148 1.08, H147 1.09, H146 1.11, Cu100 2.12", "S142": "O143 1.44, O145 1.49, O144 1.50, Cu100 2.48"}, "bader_charges_e": {"Cu100": 0.22, "C141": -0.19, "S142": 3.11}, "work_function_eV": 4.45, "dipole_e_Å": 0.4, "other_bonds_since_the_reactants": "Cu82–O145, Cu90–O120 and Cu99–O144 formed, and Cu82–O143, Cu100–O144 and Cu104–O145 parted"}, {"state": "the path's end", "is": "a minimum", "energy_eV": 2.1, "lengths_Å": {"S142–C141": 2.98, "C141–Cu100": 2.35}, "bonded_neighbours_Å": {"Cu100": "S142 2.32, C141 2.35, 9 Cu at 2.47 to 2.63", "C141": "H148 1.08, H147 1.10, H146 1.10, Cu101 2.08, Cu104 2.09, Cu100 2.35", "S142": "O143 1.45, O144 1.53, O145 1.54, Cu100 2.32, Cu99 2.63"}, "bader_charges_e": {"Cu100": 0.23, "C141": -0.43, "S142": 2.76}, "work_function_eV": 4.59, "dipole_e_Å": 0.28, "other_bonds_since_the_reactants": "Cu82–O145, Cu90–O120, Cu99–S142, Cu99–O144, Cu100–S142, Cu101–C141 and Cu104–C141 formed, and Cu82–O143, Cu100–O144 and Cu104–O145 parted"}], "notes_on_the_results": {"doubts": ["By the path's start, Cu90–O120 formed too. The energies include that."]}}], "rates": {"about": "Rates are by transition-state theory, from each named method's energies on r²SCAN+rVV10's structures, with a value for each temperature. The spread is the range of the methods' logarithms. rev-vdW-DF2 and optB88-vdW are close kin, so their agreement shows little. Gases are ideal, with their translation, rigid rotation, symmetry number and spin. Calculated vibrations are r²SCAN+rVV10's harmonic ones, of the whole molecule and of the surface's light atoms that it engages. A small imaginary one counts as real, and any under 50 cm⁻¹ is raised to that. Estimated vibrations come from a rule of ours, which turns a gas's rigid motions into soft vibrations and is fitted to calculated ones, so their prefactors are only typical ones. On 919 calculated states, most of them outside that fit, it misses the free energy's thermal part by 12% on average (about 13-fold in a rate at 280 °C), and by far more with bulky ligands, so it's shifted to match a like calculated state where there is one. “At once” marks a constant over kT/h, about 10¹³ s⁻¹, where this theory fails and no spread is given. A reaction's rate is how fast an unreacted site is converted for good, if that were its only reaction. A product can fall back until its by-product leaves, or until a further step uses it up, which is assumed to take a second. Only the time that a site spends unreacted is counted, so a rate can exceed that step's. Tunnelling, other conformers and a weakly bound molecule's free gliding are left out, so the spread isn't the whole error. These are single steps on an ideal face, and not rates of growth.", "celsius": [150, 250, 350, 450], "reactions": [{"equation": "CH₃O₃S* → CH₃O₂S* + O*", "note": "By r²SCAN+rVV10 at 150 °C its product mostly falls back, so its rate rests on the assumed further step, and would be higher if that is quicker, as when its parts move apart on the metal or one of them desorbs.", "vibrations": "calculated and estimated", "over_its_transition_state": {"log10_prefactor_per_second_at_250_C": 13.5, "arrhenius_activation_energy_eV_at_250_C": {"r²SCAN+rVV10": 1.79, "rev-vdW-DF2": 1.54, "optB88-vdW": 1.52}, "log10_rate_constant_per_second": {"r²SCAN+rVV10": [-7.8, -3.8, -1.0, 1.0], "rev-vdW-DF2": [-4.9, -1.4, 1.0, 2.7], "optB88-vdW": [-4.7, -1.2, 1.1, 2.8], "spread": [3.1, 2.6, 2.1, 1.8]}}, "log10_reverse_rate_constant_per_second": {"r²SCAN+rVV10": [1.4, 3.7, 5.3, 6.4], "rev-vdW-DF2": [3.7, 5.6, 6.8, 7.8], "optB88-vdW": [3.3, 5.2, 6.6, 7.5], "spread": [2.3, 1.9, 1.5, 1.4]}, "log10_rate_of_first_reaching_its_product_per_site_per_second": {"r²SCAN+rVV10": [-7.8, -3.8, -1.0, 1.0], "rev-vdW-DF2": [-4.9, -1.4, 1.0, 2.7], "optB88-vdW": [-4.7, -1.2, 1.1, 2.8], "spread": [3.1, 2.6, 2.1, 1.8]}, "log10_rate_per_site_per_second_if_it_were_the_only_reaction": {"r²SCAN+rVV10": [-9.3, -7.5, -6.3, -5.4], "rev-vdW-DF2": [-8.6, -7.0, -5.9, -5.1], "optB88-vdW": [-8.0, -6.5, -5.4, -4.7], "spread": [1.3, 1.0, 0.9, 0.7]}}, {"equation": "CH₃O₃S* → CH₃* + O₃S*", "note": "By r²SCAN+rVV10 at 150 °C its product mostly falls back, so its rate rests on the assumed further step, and would be higher if that is quicker, as when its parts move apart on the metal or one of them desorbs.", "vibrations": "estimated", "over_its_transition_state": {"log10_prefactor_per_second_at_250_C": 13.5, "log10_rate_constant_per_second": {"r²SCAN+rVV10": [-19.8, -13.4, -9.1, -6.0], "rev-vdW-DF2": [-17.9, -11.9, -7.8, -4.9], "optB88-vdW": [-18.5, -12.4, -8.2, -5.2], "spread": [1.9, 1.5, 1.3, 1.1]}}, "log10_rate_per_site_per_second_if_it_were_the_only_reaction": {"r²SCAN+rVV10": [-24.1, -19.5, -16.3, -14.1], "rev-vdW-DF2": [-24.7, -20.0, -16.8, -14.5], "optB88-vdW": [-26.2, -21.2, -17.8, -15.3], "spread": [2.1, 1.7, 1.5, 1.2]}}]}, "notes_on_the_results": {"doubts": ["In CH₃O₃S* → CH₃O₂S* + O* nothing was followed to the gas. Its products lie where the path ended, which may be far above their lowest places. So the molecule may decompose nearly as fast as it crosses that top.", "In CH₃O₃S* → CH₃* + O₃S* nothing was followed to the gas. Its products lie where the path ended, which may be far above their lowest places. So the molecule may decompose nearly as fast as it crosses that top."]}, "run_times": ["r²SCAN+rVV10 relaxation, with the learned potential PET-MAD choosing the steps (172 atoms): 188 s on 16 vCPUs (AMD EPYC).", "r²SCAN+rVV10 single point, with a search for lower electronic states, 7 runs (172 atoms): 1,113 to 2,693 s each on 16 vCPUs (AMD EPYC, Intel Xeon).", "search for the step's paths with the learned potential PET-MAD and D3(BJ), 2 runs (172 atoms): 5,080 to 5,702 s each on 32 vCPUs (AMD EPYC, Intel Xeon).", "r²SCAN+rVV10 search for saddles and their ends in the DFT code, with the learned potential PET-MAD choosing the steps, 2 runs (172 atoms): 2,215 to 4,849 s each on 16 vCPUs (AMD EPYC).", "rev-vdW-DF2 single point, with a search for lower electronic states (172 atoms): 917 s on 16 vCPUs (Intel Xeon).", "optB88-vdW single point, with a search for lower electronic states (172 atoms): 622 s on 16 vCPUs (AMD EPYC).", "RPBE single point, with a search for lower electronic states (172 atoms): 803 s on 16 vCPUs (Intel Xeon).", "rev-vdW-DF2 single points on 2 structures in the DFT code, with a search for lower electronic states, 2 runs (172 atoms): 1,375 to 2,490 s each on 16 vCPUs (AMD EPYC, Intel Xeon).", "optB88-vdW single points on 2 structures in the DFT code, with a search for lower electronic states, 2 runs (172 atoms): 1,398 to 1,773 s each on 16 vCPUs (AMD EPYC, Intel Xeon).", "RPBE single points on 2 structures in the DFT code, with a search for lower electronic states, 2 runs (172 atoms): 1,312 to 1,721 s each on 16 vCPUs (AMD EPYC).", "r²SCAN+rVV10 force constants by finite differences in the DFT code, 2 runs (172 atoms): 1,642 to 1,696 s each on 16 vCPUs (Intel Xeon)."]}